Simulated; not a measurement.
{"formula": "Mg3MnO2(BO3)2", "space_group": "C2/m", "property": "band gap", "method": {"name": "HSE06, without phonons or spin–orbit coupling", "program": "dft", "known_error": "In our tests on 44 magnetic insulators of 3d metals, HSE06 missed the measured gap, mostly an edge of absorption, by 0.7 eV on average, and was usually too wide."}, "notes": ["The least direct gap is taken within one spin.", "HSE06's band edges were sought on its k-mesh, at points where the ground state's bands lie at or near their edges, and where its own levels pointed to a narrower gap. So a place that symmetry doesn't fix is usually taken from those bands, and is only rough.", "Excitations within a partly filled d shell can absorb light far below this gap.", "Coordinates of k are in the reciprocal axes of the conventional cell.", "The remaining notes are on the crystal's structure and ground state.", "r²SCAN+U can choose the wrong magnetic order, or give one to a crystal that really has none."], "caution": "The crystal's structure or ground state is in some doubt; see the notes after the results.", "values": {"band_gap_eV": 2.77, "gap_type": "indirect", "valence_top_at": "Γ", "conduction_bottom_at": "near k = (0, 0.34, 0)", "least_direct_gap_eV": 2.87, "least_direct_gap_at": "zone-boundary point k = (1, 0, −0.5)", "sizes_of_the_largest_moments_within_atomic_spheres_μB": {"Mn": 2.78}}, "structure": {"cell": {"a": 16.804, "b": 3.001, "c": 5.189, "beta": 90.85}, "sites": [["Mg", "2a", 0, 0, 0], ["Mg", "4i", 0.1839, 0, 0.3351], ["Mn", "2d", 0, 0.5, 0.5], ["B", "4i", 0.352, 0, 0.1626], ["O", "4i", 0.0567, 0, 0.3537], ["O", "4i", 0.3088, 0, 0.3815], ["O", "4i", 0.3244, 0, 0.92], ["O", "4i", 0.4376, 0, 0.1851]], "relaxed_in": "r²SCAN+U (U = 1.7 eV on Mn)", "starting_structure": "a guess, made by putting other elements into another crystal's structure, and relaxing or resizing it with learned potentials"}, "ground_state": {"method": "r²SCAN+U", "program": "dft", "energy_above_hull_meV_per_atom": 0, "band_gap_eV": 1.75, "magnetic_order": "ferromagnetic", "kind_of_order_is_decided_in_this_method": false}, "notes_on_the_results": {"notes": ["Both edges belong to the majority spin.", "The remaining notes are on the crystal's structure and ground state.", "The magnetic order is undecided, since the lowest states are too close to rank with confidence.", "The gap depends on the order: in r²SCAN+U and on the same k-points, another state, with opposed spins and no net moment, has a gap that is 0.05 eV wider."]}, "run_times": {"this_property": ["HSE06 single point with band energies (14 atoms, 64 k-points, bands at 7 k-points, spin-polarised): 37 s on 16 vCPUs (AMD EPYC)."]}}